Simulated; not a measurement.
{"formula": "MnPd", "space_group": "P4/mmm", "property": "Bader charges", "method": {"name": "r²SCAN, with Bader's analysis of the density", "program": "our DFT code", "known_error": "In our tests on over 100 crystals, our DFT code's and VASP's mean charges of an element differed by 0.01 e in the median, and by about 0.3 e at most, in perchlorates, where our DFT code's match a calculation with all the electrons."}, "notes": ["A Bader charge is not an oxidation state: in a salt it's usually smaller, and in an alloy it also counts how the atoms share the space.", "Our own script averages the atoms' charges, and gives any maximum of the density on a bond between two like atoms of a non-metal or metalloid to those atoms.", "Electrons between the atoms, as in an electride, count as an atom's unless the density has a maximum there.", "The remaining notes are on the crystal's structure and ground state.", "r²SCAN can give a metal moments that are too large, or that the real one lacks, and can choose the wrong order.", "r²SCAN's large moments on Mn made several metals' volumes over 5% too large in our tests."], "values": {"mean_charges_e": {"Mn": 0.77, "Pd": -0.77}, "mean_basin_volumes_Å3": {"Mn": 11.5, "Pd": 17.9}}, "structure": {"cell": {"a": 2.847, "c": 3.626}, "sites": [["Mn", "1a", 0, 0, 0], ["Pd", "1d", 0.5, 0.5, 0.5]], "relaxed_in": "r²SCAN", "starting_structure": "a measured one from the Crystallography Open Database"}, "ground_state": {"method": "r²SCAN", "program": "our DFT code", "energy_above_hull_meV_per_atom": 0, "magnetic_order": "antiferromagnetic"}, "run_times": {"this_property": ["Our DFT code, r²SCAN single point with Bader charges (4 atoms, 3,528 k-points, spin-polarised): 24 s on 4 vCPUs (AMD EPYC)."]}}